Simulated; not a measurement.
{"material": "K₀.₅Ag₀.₅Nb₀.₇₅Sb₀.₂₅O₃/PbZrO₃ on PrScO₃(001)", "family": "junctions of perovskite oxides", "design": {"substrate": "PrScO3", "face": "001", "first": "K0.5Ag0.5Nb0.75Sb0.25O3", "second": "PbZrO3"}, "junction": "K₀.₅Ag₀.₅Nb₀.₇₅Sb₀.₂₅O₃/PbZrO₃ on PrScO₃(001)", "structure": "perovskite", "substrate": "PrScO₃", "face": "(001)", "method": {"program": "dft", "version": "0.2.0 for most permittivities and relaxations of superlattices", "settings": "PAW at 520 eV. Each layer is relaxed in r²SCAN as a strained bulk crystal. Its band edges are those of a dielectric-dependent hybrid, which is PBE0 with its share of exact exchange set once to the inverse of the layer's electronic permittivity in r²SCAN. r²SCAN adds the shifts from a finer k-mesh and from spin–orbit coupling. The potentials at the atoms of an r²SCAN superlattice line up the two layers, whose middles are held while the interfaces relax, and the barriers are the mean of its two interfaces'."}, "check_against_measurements": {"summary": "The barrier for holes was compared with five measured junctions (Schafranek et al., 2011; Treske et al., 2015; Baniecki et al., 2017; Kim et al., 2019; Hoffmann et al., 2026), which are too few for a verdict. Two of the five are photoemission values that their authors think 0.3 and 0.4 eV too small, and two more junctions were left out since laboratories disagree. Its mean error was 0.58 eV in a value, more than the measured values' mean size of 0.34 eV, and 0.43 eV in a change between two junctions, which beats predicting no change (0.73 eV) only through one of the five. Two barriers calculated as 1.1 eV were measured as 0.16 and 0.30 eV, and one calculated as −0.54 eV as 0.15 eV. HSE06, which hadn't been chosen beforehand, did better on the same five, with 0.37 eV in a value and 0.16 eV in a change. The barrier for electrons did worse than predicting no change, with a mean error of 1.2 eV on six junctions, whose values were derived from valence offsets and gaps, or from tunnelling fits that their authors call underestimates (Kim et al., 2017 and 2019; Cho et al., 2021). Alloys and the gaps are unchecked.", "properties": {"barrier for holes": {"bar": "missed, with too few cases, an error in a change of 0.43 eV, against a bar of 0.35 and 0.73 for predicting no change, and an error in a value of 0.58 eV, against a bar of 0.17", "least_change_taken_as_resolved": "0.75 eV"}}, "failed": {"barrier for electrons": "an error in a change of 0.83 eV, against a bar of 0.13 and 0.27 for predicting no change"}}, "warnings": "An alloy is one small ordered cell, the interfaces are undoped, and the atoms don't vibrate. Whether a layer could be grown, or would relax its strain, separate or take another structure, is untested. Each bulk layer keeps a centre of inversion, so a ferroelectric is calculated unpolarised. The superlattice's free planes can polarise. In five junctions with a titanate, barring their moves in the plane changed the r²SCAN line-up by up to 0.05 eV. Relaxed in the DFT code's r²SCAN, eleven alloys' lattice constants lay from 0.1% below to 0.8% above the interpolated ones, so an alloy's strains can be out by that much. Two B cations in equal amounts are in rock-salt order, whose gap may be far from a random alloy's. The layers share an AO plane at one interface and a BO₂ plane at the other, and the barriers are the mean of the two. Those planes leave no charge even where the cations' valences differ, so any electron gas is left out.", "definitions": "The barrier for electrons is the second layer's conduction edge less the first's, and that for holes is the first's valence edge less the second's. Of the four methods, the last is the result, and the only one that the check against measurements speaks of. The substrate only sets the lattice in the plane. Strain is positive under tension, against a lattice that in an alloy is interpolated linearly between calculated ones.", "barriers_from_the_first_layer_into_the_second_eV": {"r²SCAN": {"electrons": 1.666, "holes": -0.527}, "HSE06": {"electrons": 1.613, "holes": -0.806}, "dielectric-dependent hybrid": {"electrons": 1.551, "holes": -0.776}, "that hybrid with spin–orbit coupling": {"electrons": 1.193, "holes": -0.756}}, "calculated_alignment": "staggered (type II)", "layers": [{"material": "K₀.₅Ag₀.₅Nb₀.₇₅Sb₀.₂₅O₃", "is_an_ordered_model_of_an_alloy": true, "strains_along_the_cell_vectors_in_the_plane_percent": [2.06, 2.06], "principal_strains_in_the_plane_percent": [2.06, 2.06], "strain_along_the_growth_percent": -0.38, "mean_bonds_A": {"Nb–O": 2.002, "Sb–O": 2.001}, "mean_B_O_B_angles_degrees": {"in the plane": 179.8, "across the plane": 180.0}, "electronic_permittivity_r2scan": 5.57, "share_of_exact_exchange": 0.18, "orbitals_of_the_edges_r2scan": {"valence": {"O 2p": 0.881, "Ag 4d": 0.119}, "conduction": {"Nb 4d": 0.987, "Ag 4d": 0.013}}, "gap_eV": {"r²SCAN": 1.894, "HSE06": 2.785, "dielectric-dependent hybrid": 2.945, "that hybrid with spin–orbit coupling": 2.929}, "structure_before_relaxing_A": {"symbols": ["O", "O", "O", "O", "O", "O", "O", "O", "O", "O", "O", "O", "Nb", "Nb", "Nb", "Sb", "K", "Ag", "K", "Ag"], "cell": [[5.708, 0.0, 0.0], [0.0, 5.708, 0.0], [0.0, 0.0, 7.813993]], "positions": [[1.2843, 1.5697, -0.195342], [4.1383, 1.2843, 0.195342], [1.5697, 4.4237, -0.195342], [4.4237, 4.1383, 0.195342], [0.285411, 0.0, 1.953498], [2.568589, 2.854, 1.953498], [1.2843, 1.5697, 4.102339], [4.1383, 1.2843, 3.711654], [1.5697, 4.4237, 4.102339], [4.4237, 4.1383, 3.711654], [-0.285411, 0.0, 5.860494], [3.139411, 2.854, 5.860494], [0.0, 0.0, 0.0], [2.854, 2.854, 0.0], [0.0, 0.0, 3.906996], [2.854, 2.854, 3.906996], [2.854, 0.0, 1.953498], [0.0, 2.854, 1.953498], [2.854, 0.0, 5.860494], [0.0, 2.854, 5.860494]]}, "structure_after_relaxing_A": {"symbols": ["O", "O", "O", "O", "O", "O", "O", "O", "O", "O", "O", "O", "Nb", "Nb", "Nb", "Sb", "K", "Ag", "K", "Ag"], "cell": [[5.708, 0.0, 0.0], [0.0, 5.708, 0.0], [1.5e-05, 8e-06, 7.880227]], "positions": [[1.426196, 1.427837, 7.880211], [4.282034, 1.428044, 0.000388], [1.42598, 4.279964, 7.879839], [4.281819, 4.280171, 1.6e-05], [0.000256, -0.000324, 1.971], [2.853611, 2.854256, 1.970841], [1.423609, 1.432251, 3.940135], [4.284609, 1.43245, 3.939689], [1.423406, 4.275558, 3.940538], [4.284406, 4.275757, 3.940092], [5.707759, 0.000332, 5.909227], [2.854404, 2.853752, 5.909386], [0.0, -0.0, -0.0], [2.854, 2.854, -0.0], [7e-06, 4e-06, 3.940113], [2.854007, 2.854004, 3.940113], [2.853991, -3.4e-05, 1.965531], [-2e-05, 2.853924, 1.959575], [2.854024, 4.2e-05, 5.914696], [3.5e-05, 2.854084, 5.920652]]}}, {"material": "PbZrO₃", "is_an_ordered_model_of_an_alloy": false, "strains_along_the_cell_vectors_in_the_plane_percent": [-2.36, -2.36], "principal_strains_in_the_plane_percent": [-2.36, -2.36], "strain_along_the_growth_percent": 2.26, "mean_bonds_A": {"Zr–O": 2.095}, "mean_B_O_B_angles_degrees": {"in the plane": 153.8, "across the plane": 161.7}, "electronic_permittivity_r2scan": 5.95, "share_of_exact_exchange": 0.168, "orbitals_of_the_edges_r2scan": {"valence": {"O 2p": 0.754, "Pb 6s": 0.237}, "conduction": {"O 2s": 0.146, "O 2p": 0.086, "Zr 4s": 0.011, "Zr 5s": 0.011, "Zr 4d": 0.055, "Pb 6p": 0.689}}, "gap_eV": {"r²SCAN": 3.033, "HSE06": 3.592, "dielectric-dependent hybrid": 3.719, "that hybrid with spin–orbit coupling": 3.365}, "structure_before_relaxing_A": {"symbols": ["O", "O", "O", "O", "O", "O", "O", "O", "O", "O", "O", "O", "Zr", "Zr", "Zr", "Zr", "Pb", "Pb", "Pb", "Pb"], "cell": [[5.708, 0.0, 0.0], [0.0, 5.708, 0.0], [0.0, 0.0, 8.386347]], "positions": [[1.2843, 1.5697, -0.209671], [4.1383, 1.2843, 0.209671], [1.5697, 4.4237, -0.209671], [4.4237, 4.1383, 0.209671], [0.285383, 0.0, 2.096587], [2.568617, 2.854, 2.096587], [1.2843, 1.5697, 4.402845], [4.1383, 1.2843, 3.983502], [1.5697, 4.4237, 4.402845], [4.4237, 4.1383, 3.983502], [-0.285383, 0.0, 6.289761], [3.139383, 2.854, 6.289761], [0.0, 0.0, 0.0], [2.854, 2.854, 0.0], [0.0, 0.0, 4.193174], [2.854, 2.854, 4.193174], [2.854, 0.0, 2.096587], [0.0, 2.854, 2.096587], [2.854, 0.0, 6.289761], [0.0, 2.854, 6.289761]]}, "structure_after_relaxing_A": {"symbols": ["O", "O", "O", "O", "O", "O", "O", "O", "O", "O", "O", "O", "Zr", "Zr", "Zr", "Zr", "Pb", "Pb", "Pb", "Pb"], "cell": [[5.708, 0.0, 0.0], [0.0, 5.708, 0.0], [0.0, 0.0, 8.453505]], "positions": [[1.137531, 1.714805, 8.220663], [3.991531, 1.139195, 0.232841], [1.716469, 4.568805, 8.220663], [4.570469, 3.993195, 0.232841], [0.337123, 0.049406, 2.113376], [2.516877, 2.903406, 2.113376], [1.137531, 1.714805, 4.459594], [3.991531, 1.139195, 3.993911], [1.716469, 4.568805, 4.459594], [4.570469, 3.993195, 3.993911], [5.370877, -0.049406, 6.340128], [3.191123, 2.804594, 6.340128], [0.0, -0.0, -0.0], [2.854, 2.854, -0.0], [0.0, -0.0, 4.226752], [2.854, 2.854, 4.226752], [2.835691, -0.102334, 2.113376], [0.018309, 2.751666, 2.113376], [2.872309, 0.102334, 6.340128], [-0.018309, 2.956334, 6.340128]]}}], "superlattice": {"thicknesses_A": {"K₀.₅Ag₀.₅Nb₀.₇₅Sb₀.₂₅O₃": 21.7, "PbZrO₃": 27.5}, "atoms_held": [1, 3, 6, 8, 11, 14, 17, 20, 23, 26, 29, 31, 34, 36, 39, 42, 45, 48, 51, 53, 56, 59, 63, 66, 70, 73, 76, 79, 82, 85, 89, 92, 95, 98, 102, 105, 108, 111, 115, 118], "structure_before_relaxing_A": {"symbols": ["O", "O", "O", "O", "O", "O", "O", "O", "O", "O", "O", "O", "O", "O", "O", "O", "O", "O", "O", "O", "O", "O", "O", "O", "O", "O", "O", "O", "O", "O", "O", "O", "O", "Nb", "Nb", "Nb", "Nb", "Nb", "Nb", "Nb", "Nb", "Sb", "Sb", "Sb", "K", "K", "K", "Ag", "Ag", "Ag", "K", "K", "Ag", "Ag", "Ag", "O", "O", "O", "O", "O", "O", "O", "O", "O", "O", "O", "O", "O", "O", "O", "O", "O", "O", "O", "O", "O", "O", "O", "O", "O", "O", "O", "O", "O", "O", "O", "O", "O", "O", "O", "O", "O", "O", "O", "Zr", "Zr", "Zr", "Zr", "Zr", "Zr", "Zr", "Zr", "Zr", "Zr", "Zr", "Zr", "Zr", "Pb", "Pb", "Pb", "Pb", "Pb", "Pb", "Pb", "Pb", "Pb", "Pb", "Pb", "Pb", "Pb"], "cell": [[5.708, 0.0, 0.0], [0.0, 5.708, 0.0], [4.1e-05, 2.2e-05, 49.144516]], "positions": [[1.426222, 1.427851, 49.1445], [1.426196, 1.427837, 7.880211], [1.426211, 1.427845, 15.760438], [4.282049, 1.428052, 7.880615], [4.282064, 1.42806, 15.760842], [1.426006, 4.279978, 49.144128], [1.42598, 4.279964, 7.879839], [1.425995, 4.279972, 15.760066], [4.281834, 4.280179, 7.880243], [4.281849, 4.280187, 15.76047], [0.000256, 5.707676, 1.971], [0.000271, 5.707684, 9.851227], [0.000286, 5.707692, 17.731454], [2.853611, 2.854256, 1.970841], [2.853626, 2.854264, 9.851068], [2.853641, 2.854272, 17.731295], [1.423609, 1.432251, 3.940135], [1.423624, 1.432259, 11.820362], [1.423639, 1.432267, 19.700589], [4.284609, 1.43245, 3.939689], [4.284624, 1.432458, 11.819916], [4.284639, 1.432466, 19.700143], [1.423406, 4.275558, 3.940538], [1.423421, 4.275566, 11.820765], [1.423436, 4.275574, 19.700992], [4.284406, 4.275757, 3.940092], [4.284421, 4.275765, 11.820319], [4.284436, 4.275773, 19.700546], [5.707759, 0.000332, 5.909227], [5.707774, 0.00034, 13.789454], [2.854404, 2.853752, 5.909386], [2.854419, 2.85376, 13.789613], [2.854434, 2.853768, 21.66984], [0.0, 0.0, 0.0], [1.5e-05, 8e-06, 7.880227], [3e-05, 1.6e-05, 15.760454], [2.854015, 2.854008, 7.880227], [2.85403, 2.854016, 15.760454], [7e-06, 4e-06, 3.940113], [2.2e-05, 1.2e-05, 11.82034], [3.7e-05, 2e-05, 19.700567], [2.854007, 2.854004, 3.940113], [2.854022, 2.854012, 11.82034], [2.854037, 2.85402, 19.700567], [2.853991, 5.707966, 1.965531], [2.854006, 5.707974, 9.845758], [2.854021, 5.707982, 17.725985], [5.70798, 2.853924, 1.959575], [5.707995, 2.853932, 9.839802], [5.70801, 2.85394, 17.720029], [2.854024, 4.2e-05, 5.914696], [2.854039, 5e-05, 13.794923], [3.5e-05, 2.854084, 5.920652], [5e-05, 2.854092, 13.800879], [6.5e-05, 2.8541, 21.681106], [1.137572, 1.714827, 23.551159], [1.137572, 1.714827, 32.004664], [1.137572, 1.714827, 40.458169], [3.991572, 1.139217, 24.016842], [3.991572, 1.139217, 32.470347], [3.991572, 1.139217, 40.923852], [3.991531, 1.139195, 0.232841], [1.71651, 4.568827, 23.551159], [1.71651, 4.568827, 32.004664], [1.71651, 4.568827, 40.458169], [4.57051, 3.993217, 24.016842], [4.57051, 3.993217, 32.470347], [4.57051, 3.993217, 40.923852], [4.570469, 3.993195, 0.232841], [0.337164, 0.049428, 25.897377], [0.337164, 0.049428, 34.350882], [0.337164, 0.049428, 42.804387], [2.516918, 2.903428, 25.897377], [2.516918, 2.903428, 34.350882], [2.516918, 2.903428, 42.804387], [1.137572, 1.714827, 28.243595], [1.137572, 1.714827, 36.6971], [1.137572, 1.714827, 45.150605], [3.991572, 1.139217, 27.777912], [3.991572, 1.139217, 36.231417], [3.991572, 1.139217, 44.684922], [1.71651, 4.568827, 28.243595], [1.71651, 4.568827, 36.6971], [1.71651, 4.568827, 45.150605], [4.57051, 3.993217, 27.777912], [4.57051, 3.993217, 36.231417], [4.57051, 3.993217, 44.684922], [5.370918, 5.658616, 21.670624], [5.370918, 5.658616, 30.124129], [5.370918, 5.658616, 38.577634], [5.370918, 5.658616, 47.031139], [3.191164, 2.804616, 30.124129], [3.191164, 2.804616, 38.577634], [3.191164, 2.804616, 47.031139], [4.1e-05, 2.2e-05, 23.784001], [4.1e-05, 2.2e-05, 32.237506], [4.1e-05, 2.2e-05, 40.691011], [2.854041, 2.854022, 23.784001], [2.854041, 2.854022, 32.237506], [2.854041, 2.854022, 40.691011], [2.854, 2.854, 0.0], [4.1e-05, 2.2e-05, 28.010753], [4.1e-05, 2.2e-05, 36.464258], [4.1e-05, 2.2e-05, 44.917763], [2.854041, 2.854022, 28.010753], [2.854041, 2.854022, 36.464258], [2.854041, 2.854022, 44.917763], [2.835732, 5.605688, 25.897377], [2.835732, 5.605688, 34.350882], [2.835732, 5.605688, 42.804387], [0.01835, 2.751688, 25.897377], [0.01835, 2.751688, 34.350882], [0.01835, 2.751688, 42.804387], [2.87235, 0.102356, 21.670624], [2.87235, 0.102356, 30.124129], [2.87235, 0.102356, 38.577634], [2.87235, 0.102356, 47.031139], [5.689732, 2.956356, 30.124129], [5.689732, 2.956356, 38.577634], [5.689732, 2.956356, 47.031139]]}, "structure_after_relaxing_A": {"symbols": ["O", "O", "O", "O", "O", "O", "O", "O", "O", "O", "O", "O", "O", "O", "O", "O", "O", "O", "O", "O", "O", "O", "O", "O", "O", "O", "O", "O", "O", "O", "O", "O", "O", "Nb", "Nb", "Nb", "Nb", "Nb", "Nb", "Nb", "Nb", "Sb", "Sb", "Sb", "K", "K", "K", "Ag", "Ag", "Ag", "K", "K", "Ag", "Ag", "Ag", "O", "O", "O", "O", "O", "O", "O", "O", "O", "O", "O", "O", "O", "O", "O", "O", "O", "O", "O", "O", "O", "O", "O", "O", "O", "O", "O", "O", "O", "O", "O", "O", "O", "O", "O", "O", "O", "O", "O", "Zr", "Zr", "Zr", "Zr", "Zr", "Zr", "Zr", "Zr", "Zr", "Zr", "Zr", "Zr", "Zr", "Pb", "Pb", "Pb", "Pb", "Pb", "Pb", "Pb", "Pb", "Pb", "Pb", "Pb", "Pb", "Pb"], "cell": [[5.708, 0.0, 0.0], [0.0, 5.708, 0.0], [4.1e-05, 2.2e-05, 49.144516]], "positions": [[1.313802, 1.447658, 48.86817], [1.426196, 1.427837, 7.880211], [1.42426, 1.407166, 15.720324], [4.282049, 1.428052, 7.880615], [4.283103, 1.404867, 15.800131], [1.565924, 4.446036, 48.891955], [1.42598, 4.279964, 7.879839], [1.43231, 4.258787, 15.728016], [4.281834, 4.280179, 7.880243], [4.265022, 4.245371, 15.812655], [0.101261, 5.782446, 1.940578], [0.000271, 5.707684, 9.851227], [0.103949, 5.69514, 17.728837], [2.672173, 2.814969, 2.013734], [2.853626, 2.854264, 9.851068], [2.703707, 2.817612, 17.747799], [1.402441, 1.434882, 4.036313], [1.423624, 1.432259, 11.820362], [1.441376, 1.442881, 19.874447], [4.27239, 1.429342, 3.910282], [4.284624, 1.432458, 11.819916], [4.28851, 1.40949, 19.621446], [1.409315, 4.296351, 3.987551], [1.423421, 4.275566, 11.820765], [1.510918, 4.336031, 19.821938], [4.281573, 4.280364, 3.872446], [4.284421, 4.275765, 11.820319], [4.332028, 4.255175, 19.510662], [5.669126, -0.010073, 5.910806], [5.707774, 0.00034, 13.789454], [2.89195, 2.86869, 5.90994], [2.854419, 2.85376, 13.789613], [3.145491, 2.968034, 21.644574], [-0.010516, 0.018272, -0.008071], [1.5e-05, 8e-06, 7.880227], [0.006315, 0.184505, 15.769199], [2.854015, 2.854008, 7.880227], [2.839404, 3.012871, 15.762394], [0.011232, 0.020752, 3.949114], [2.2e-05, 1.2e-05, 11.82034], [-0.028856, 0.011767, 19.717419], [2.845715, 2.862002, 3.944235], [2.854022, 2.854012, 11.82034], [2.870428, 2.866924, 19.705766], [2.86025, 5.699237, 1.97382], [2.854006, 5.707974, 9.845758], [2.840662, 5.751574, 17.729959], [5.719686, 2.890943, 1.995049], [5.707995, 2.853932, 9.839802], [5.727341, 2.97044, 17.73408], [2.860238, 0.00095, 5.918094], [2.854039, 5e-05, 13.794923], [-0.006012, 2.866791, 5.924301], [5e-05, 2.854092, 13.800879], [-0.032428, 2.894783, 21.774252], [1.10917, 1.734446, 23.491946], [1.137572, 1.714827, 32.004664], [1.145899, 1.708437, 40.468488], [3.957904, 1.123536, 23.924563], [3.991572, 1.139217, 32.470347], [3.995679, 1.136891, 40.906978], [4.202406, 1.213216, -0.095566], [1.756927, 4.627799, 23.643763], [1.71651, 4.568827, 32.004664], [1.725774, 4.571839, 40.468736], [4.514722, 4.037532, 24.066185], [4.57051, 3.993217, 32.470347], [4.586621, 3.978487, 40.909849], [4.551631, 4.091362, 0.120053], [0.319544, 0.079272, 25.880031], [0.337164, 0.049428, 34.350882], [0.318926, -0.009613, 42.8078], [2.513557, 2.88725, 25.869068], [2.516918, 2.903428, 34.350882], [2.553937, 2.937424, 42.803034], [1.134455, 1.716387, 28.236826], [1.137572, 1.714827, 36.6971], [1.147984, 1.700715, 45.1301], [3.999381, 1.147686, 27.796112], [3.991572, 1.139217, 36.231417], [3.992932, 1.118455, 44.760061], [1.715175, 4.567567, 28.217963], [1.71651, 4.568827, 36.6971], [1.75885, 4.591649, 45.076312], [4.562994, 3.998135, 27.747193], [4.57051, 3.993217, 36.231417], [4.613727, 3.949292, 44.719729], [5.519407, 5.570642, 21.646915], [5.377304, 5.647599, 30.118244], [5.370918, 5.658616, 38.577634], [5.491044, 5.519422, 47.045272], [3.180737, 2.830565, 30.116302], [3.191164, 2.804616, 38.577634], [3.144031, 2.971828, 47.013067], [-0.012852, -0.010211, 23.784813], [4.1e-05, 2.2e-05, 32.237506], [-0.006132, 0.004657, 40.689714], [2.827509, 2.829208, 23.763498], [2.854041, 2.854022, 32.237506], [2.85879, 2.848592, 40.685107], [2.853407, 2.86038, -0.024353], [-0.003009, 0.000577, 28.002499], [4.1e-05, 2.2e-05, 36.464258], [-0.001328, -0.003627, 44.92139], [2.851916, 2.84187, 28.002644], [2.854041, 2.854022, 36.464258], [2.846071, 2.830261, 44.917211], [2.834694, 5.552854, 25.864143], [2.835732, 5.605688, 34.350882], [2.794667, 5.56911, 42.813208], [0.00424, 2.752538, 25.881267], [0.01835, 2.751688, 34.350882], [0.008935, 2.799394, 42.805083], [2.804614, -0.034784, 21.763808], [2.869833, 0.077807, 30.111066], [2.87235, 0.102356, 38.577634], [2.814571, -0.025849, 47.022105], [5.688491, 2.949552, 30.119999], [5.689732, 2.956356, 38.577634], [5.618956, 3.000627, 47.056231]]}}, "run_times": ["r²SCAN relaxation of a strained layer in the DFT code, 4 runs (20 atoms): 26 to 151 s each on 16 vCPUs (AMD EPYC, Intel Xeon).", "r²SCAN bands and permittivity of a strained layer in the DFT code, 2 runs (20 atoms): 63 to 111 s each on 16 vCPUs (AMD EPYC).", "r²SCAN, HSE06, dielectric-dependent hybrid and spin–orbit levels of a strained layer in the DFT code, 2 runs (20 atoms): 204 to 223 s each on 16 vCPUs (AMD EPYC).", "r²SCAN relaxation of the superlattice (120 atoms): 343 s on 16 vCPUs (AMD EPYC)."]}